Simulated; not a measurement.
{"case": "C in place of Ge at the interface of GeO₂ on Ge(001)", "method": "The results below are calculated by density functional theory, and not measured. Each follows the name of its functional. The learned potential PET-MAD relaxed 279 starting structures. From its lowest and undistorted sites, r²SCAN in our DFT code (PAW, 500 eV, Gaussian smearing of 0.1 eV) relaxed 21 to 0.02 eV/Å on a shifted 3×3 k-mesh, and gave the listed sites' values on 5×5. The slab has a dipole correction. Its two ends are held, at the distance that PET-MAD's relaxation or else the clean cell gave, unless r²SCAN's stress across it was over 0.3 GPa and so reset that. HSE06, also in our DFT code, ran on the whole cell at r²SCAN's structures. Its value is its difference from r²SCAN on 2×2, added to r²SCAN's. Taking that on 2×2 with another shift instead moves the energies and shifts that are given by up to 0.01 eV. For the lower density, only each region's lowest site, and any undistorted rival of a distorted one, were relaxed again by r²SCAN in a wider cell, with spin where they had it and values on 3×3. The meshes leave a change of under about 0.03 eV between the densities unresolved. A site has spin only where a moment is given. Nothing has spin–orbit coupling.", "check_against_measurements": "This method failed its check against measurements: at Si/SiO₂, r²SCAN missed six segregation energies from silicon's interior by 0.46 eV (root mean square), binding all five donors and acceptors 0.4 to 0.5 eV too weakly, and HSE06 did no better. Four energies that involve the oxide's interior put the dopant 2.5 to 4.6 eV too high there, and five potential steps missed measured changes in the band offset, mostly at unknown densities of dopant, by 1.06 eV, against 0.64 eV for guessing no change. No measurement tested the offsets themselves, which site is lowest, or any interface but SiO₂ on Si and on SiC.", "numerical_checks": "In 13 cases at insulators, r²SCAN single points in VASP came within 0.06 eV of our DFT code's for one segregation energy each and any shift, and a finer k-mesh moved those by up to 0.03 eV. A longer search found one lower site for that energy, of N by 0.18 eV, and a form of Se in Si that only a dense sheet can take.", "limits": "This is one ordered interface at 0 K, with one dopant atom in each cell. It has no steps, dislocations, vacancies, clusters or second phases, which can dominate a real sample, and nothing tests whether so much of the dopant would dissolve.", "interface": "Calculated figures here are r²SCAN's, unless another method is named. The slab has 30 Å of Ge(001), at r²SCAN's lattice constant (a = 5.676 Å), under 17 Å of GeO₂. The oxide is one small network of GeO₄ tetrahedra, of about 3.6 g/cm³ on average, which stands in for the glass but repeats with the cell. The middle of its widest cage is about 2.9 Å from the nearest atom. No bond dangles, and hydrogen closes both outer faces. The cell has four Ge atoms that bond both to O and to the semiconductor, with which they are counted. They lie in one plane, and each has two O neighbours. Two O atoms each bridge two of them. It is from 96 networks that were annealed by switching bonds under a model of springs. Of the denser ones, the learned potential PET-MAD picked and annealed four of low energy, and r²SCAN's energies chose among those. A real interface has many local structures, and this is only one. It was relaxed in r²SCAN with its top free, and its outer atoms at both ends are held from then on. Two dozen coolings of 3 ps with PET-MAD, which began at 700 to 1900 K, all returned to it.", "definitions": "The segregation energy is that of the cell with C on the lowest site found at the interface, less that with it on the lowest found in one side's interior, both in place of Ge. It is negative where the dopant prefers the interface, which reaches from about 3.6 Å under the boundary to 3.5 Å over it. The boundary is the height at which Ge, below, meets GeO₂. The energies in sites count from that lowest site at the interface. Every cell is neutral and has one dopant, so in an interior too the dopants form a sheet. Its carriers can pass to the other side, 1 to 2 nm away, so that reference isn't a bulk crystal's at a set Fermi level. The shift, or potential step, is the rise that the dopant gives to the bands of GeO₂ against those of Ge, from the electrostatic potential at each side's deep atoms. C was also tried in place of O or as an interstitial, with DFT only where the potential put that near the lowest. Sites that replace different atoms are compared at the chemical potentials that the crystals Ge and GeO₂ set, which is the oxygen-poor limit, with silica or germania in the quartz form.", "dopant_density_in_1e14_per_cm2": 1.55, "segregation_energy_eV": {"from the interior of Ge": {"r2SCAN": -0.79, "HSE06": -0.78}, "from the interior of GeO₂": {"r2SCAN": null, "HSE06": null}}, "potential_step_eV": {"r2SCAN": 0.02, "HSE06": 0.01}, "lowest_site_at_the_interface": {"relaxed_in": "r2SCAN", "place": "the second atomic layer of Ge", "sort": "in place of Ge", "height_over_the_boundary_A": -2.0, "neighbours": "4 Ge at 2.06 to 2.12 Å", "replaces_atom": 7}, "partition_energy_eV": {"inside GeO₂ less inside Ge": {"r2SCAN": null, "HSE06": null}}, "at_a_lower_density_in_r2SCAN": {"dopant_density_in_1e14_per_cm2": 0.78, "segregation_energy_eV": {"from the interior of Ge": -0.89, "from the interior of GeO₂": null}, "potential_step_eV": -0.01, "neighbours_at_the_interface": "4 Ge at 2.03 to 2.11 Å"}, "sites": [{"relaxed_in": "r2SCAN", "place": "the interior of Ge", "sort": "in place of Ge", "height_over_the_boundary_A": -13.3, "neighbours": "4 Ge at 2.12 Å", "replaces_atom": 37, "counts_as_the_interface": false, "energy_eV": {"r2SCAN": 0.79, "HSE06": 0.78}}, {"relaxed_in": "r2SCAN", "place": "the sixth atomic layer of Ge", "sort": "in place of Ge", "height_over_the_boundary_A": -7.6, "neighbours": "4 Ge at 2.11 to 2.12 Å", "replaces_atom": 22, "counts_as_the_interface": false, "energy_eV": {"r2SCAN": 0.73}}, {"relaxed_in": "r2SCAN", "place": "the third atomic layer of Ge", "sort": "in place of Ge", "height_over_the_boundary_A": -3.4, "neighbours": "4 Ge at 2.07 to 2.13 Å", "replaces_atom": 11, "counts_as_the_interface": true, "energy_eV": {"r2SCAN": 0.66}, "potential_step_eV": {"r2SCAN": 0.03}}, {"relaxed_in": "r2SCAN", "place": "the second atomic layer of Ge", "sort": "in place of Ge", "height_over_the_boundary_A": -2.0, "neighbours": "4 Ge at 2.06 to 2.12 Å", "replaces_atom": 7, "counts_as_the_interface": true, "energy_eV": {"r2SCAN": 0.0, "HSE06": 0.0}, "potential_step_eV": {"r2SCAN": 0.02, "HSE06": 0.01}}, {"relaxed_in": "r2SCAN", "place": "the second atomic layer of Ge", "sort": "in place of Ge", "height_over_the_boundary_A": -2.0, "neighbours": "4 Ge at 2.06 to 2.12 Å", "replaces_atom": 5, "largest_move_of_another_atom_A": 0.8, "counts_as_the_interface": true, "energy_eV": {"r2SCAN": 0.21}, "potential_step_eV": {"r2SCAN": -0.06}}, {"relaxed_in": "r2SCAN", "place": "the second atomic layer of Ge", "sort": "in place of Ge", "height_over_the_boundary_A": -1.9, "neighbours": "4 Ge at 2.05 to 2.14 Å", "replaces_atom": 6, "counts_as_the_interface": true, "energy_eV": {"r2SCAN": 0.29}, "potential_step_eV": {"r2SCAN": 0.01}}, {"relaxed_in": "r2SCAN", "place": "the second atomic layer of Ge", "sort": "in place of Ge", "height_over_the_boundary_A": -1.9, "neighbours": "4 Ge at 2.10 to 2.13 Å", "replaces_atom": 8, "largest_move_of_another_atom_A": 0.7, "counts_as_the_interface": true, "energy_eV": {"r2SCAN": 0.45}, "potential_step_eV": {"r2SCAN": 0.13}}, {"relaxed_in": "r2SCAN", "place": "the first atomic layer of Ge", "sort": "in place of Ge", "height_over_the_boundary_A": -0.5, "neighbours": "2 O at 1.35 to 1.37 Å and 1 Ge at 2.13 Å", "replaces_atom": 2, "counts_as_the_interface": true, "energy_eV": {"r2SCAN": 0.8}, "potential_step_eV": {"r2SCAN": -0.37}}, {"relaxed_in": "r2SCAN", "place": "the interior of GeO₂", "sort": "in place of Ge", "height_over_the_boundary_A": 7.6, "neighbours": "4 O at 1.39 to 1.41 Å", "replaces_atom": 97, "counts_as_the_interface": false, "energy_eV": {"r2SCAN": 0.82, "HSE06": 0.55}, "raises_the_upper_ends_levels_against_the_lowers_by_eV": {"r2SCAN": -0.29}}], "change_in_an_electrons_potential_energy": {"about": "In r²SCAN, with the dopant on that lowest site: the median over the other atoms in slices of 4 Å, against the deep atoms of Ge.", "height_over_the_boundary_A": [-30, -26, -22, -18, -14, -10, -6, -2, 2, 6, 10, 14, 16], "eV": [0.0, 0.0, 0.0, 0.0, 0.0, 0.0, 0.04, 0.07, 0.03, 0.02, 0.01, 0.02, 0.02]}, "why_null": ["For r²SCAN's segregation energy from GeO₂, HSE06's segregation energy from GeO₂, r²SCAN's partition energy, HSE06's partition energy and the lower density's energy from GeO₂: such values for the interior of SiO₂ missed measurements by 2.5 eV or more, so the calculated energies in the oxide are given only in sites."], "structures": {"about": "Cartesian positions in Å, both relaxed in r²SCAN. The doped one has the lowest site at the interface, and began from PET-MAD's relaxed structure. Atoms count from 1.", "cell": [[8.0271, 0.0, 0.0], [0.0, 8.0271, 0.0], [0.0, 0.0, 61.9253]], "boundary_z": 37.73, "held_atoms": [81, 82, 83, 84, 85, 86, 87, 88, 89, 90, 91, 92, 93, 94, 95, 96, 104, 108, 113, 118, 119, 120, 121, 123, 129, 133, 139, 144], "clean": ["Ge 3.876 1.667 37.142", "Ge 4.126 6.406 37.097", "Ge 8.001 2.285 37.131", "Ge 0.034 5.613 37.296", "Ge 5.948 2.057 35.851", "Ge 6.129 6.059 35.801", "Ge 1.938 1.941 35.719", "Ge 2.028 5.996 35.889", "Ge 5.991 4.042 34.399", "Ge 6.077 0.048 34.403", "Ge 1.945 7.948 34.366", "Ge 2.034 4.014 34.407", "Ge 4.010 4.025 32.954", "Ge 4.020 8.002 33.017", "Ge 8.015 0.002 32.912", "Ge 0.000 4.018 33.002", "Ge 4.016 1.987 31.580", "Ge 4.012 6.030 31.547", "Ge 0.015 2.031 31.545", "Ge 8.003 6.001 31.542", "Ge 6.019 2.004 30.143", "Ge 6.008 6.009 30.115", "Ge 2.022 2.011 30.133", "Ge 1.997 6.024 30.135", "Ge 6.009 4.001 28.705", "Ge 6.021 8.028 28.713", "Ge 2.003 0.003 28.713", "Ge 2.014 4.017 28.712", "Ge 4.010 4.012 27.280", "Ge 4.012 0.000 27.293", "Ge -0.001 0.002 27.289", "Ge 0.000 4.008 27.296", "Ge 4.009 2.003 25.865", "Ge 4.014 6.023 25.867", "Ge -0.001 2.007 25.868", "Ge -0.001 6.017 25.874", "Ge 6.018 2.006 24.447", "Ge 6.022 6.020 24.448", "Ge 2.004 2.004 24.444", "Ge 2.005 6.019 24.449", "Ge 6.019 4.013 23.027", "Ge 6.021 8.027 23.026", "Ge 2.004 8.024 23.025", "Ge 2.006 4.013 23.026", "Ge 4.013 4.013 21.605", "Ge 4.013 8.025 21.606", "Ge -0.001 8.026 21.603", "Ge -0.001 4.013 21.605", "Ge 4.013 2.006 20.185", "Ge 4.013 6.020 20.183", "Ge -0.001 2.007 20.183", "Ge 8.026 6.019 20.183", "Ge 6.019 2.006 18.763", "Ge 6.019 6.019 18.762", "Ge 2.006 2.006 18.763", "Ge 2.006 6.020 18.762", "Ge 6.019 4.013 17.341", "Ge 6.020 8.027 17.341", "Ge 2.006 8.027 17.341", "Ge 2.006 4.013 17.341", "Ge 4.013 4.013 15.920", "Ge 4.013 8.027 15.920", "Ge -0.001 8.027 15.920", "Ge -0.001 4.013 15.921", "Ge 4.013 2.006 14.499", "Ge 4.013 6.020 14.500", "Ge 0.000 2.006 14.500", "Ge 0.000 6.020 14.500", "Ge 6.020 2.007 13.079", "Ge 6.020 6.020 13.079", "Ge 2.006 2.006 13.079", "Ge 2.006 6.020 13.079", "Ge 6.020 4.013 11.660", "Ge 6.020 8.027 11.660", "Ge 2.006 8.027 11.660", "Ge 2.006 4.013 11.660", "Ge 4.013 4.014 10.243", "Ge 4.013 8.027 10.243", "Ge 0.000 8.027 10.243", "Ge 0.000 4.014 10.243", "Ge 4.014 2.007 8.832", "Ge 4.014 6.020 8.832", "Ge 0.000 2.007 8.832", "Ge 0.000 6.020 8.832", "Ge 6.020 2.007 7.413", "Ge 6.020 6.020 7.413", "Ge 2.007 2.007 7.413", "Ge 2.007 6.020 7.413", "H 6.020 0.818 6.450", "H 6.020 3.196 6.450", "H 6.020 7.209 6.450", "H 6.020 4.831 6.450", "H 2.007 3.196 6.450", "H 2.007 0.818 6.450", "H 2.007 4.831 6.450", "H 2.007 7.209 6.450", "Ge 7.609 3.273 45.441", "Ge 7.651 6.849 49.259", "Ge 2.911 5.991 44.554", "Ge 0.466 4.006 48.285", "Ge 5.401 6.855 42.627", "Ge 3.297 4.952 49.838", "Ge 0.066 1.557 40.269", "Ge 3.054 3.064 53.913", "Ge 3.123 2.683 40.228", "Ge 0.782 6.549 40.362", "Ge 4.555 3.176 44.752", "Ge 0.367 4.806 53.987", "Ge 4.250 2.291 51.121", "Ge 4.688 7.816 49.187", "Ge 3.561 0.571 46.463", "Ge 5.453 1.869 42.007", "Ge 6.067 2.461 53.647", "Ge 3.937 5.746 40.140", "Ge 0.491 1.130 47.338", "Ge 0.096 5.277 43.200", "Ge 1.565 6.677 51.797", "H 2.090 7.804 52.651", "H 7.842 5.519 55.205", "H 6.179 1.213 54.505", "H 2.640 1.928 54.836", "O 0.214 0.012 41.078", "O 2.084 4.485 54.239", "O 0.081 3.915 37.808", "O 5.901 0.467 42.928", "O 3.892 6.291 48.899", "O 3.800 0.832 50.270", "O 2.076 4.175 48.887", "O 4.747 3.518 54.183", "O 7.968 1.583 45.735", "O 0.983 7.268 50.255", "O 1.238 6.215 44.125", "O 2.914 2.523 52.240", "O 0.085 3.632 43.806", "O 3.264 4.327 44.952", "O 0.445 5.264 41.492", "O 4.891 0.520 47.606", "O 5.910 3.576 45.775", "O 7.617 3.261 53.725", "O 7.942 7.558 47.687", "O 6.222 7.536 49.966", "O 5.136 3.178 43.106", "O 3.247 6.970 45.942", "O 0.230 5.807 52.554", "O 3.607 4.218 40.905", "O 7.422 5.123 49.091", "O 5.304 6.522 40.910", "O 7.964 2.341 48.502", "O 3.911 1.587 45.096", "O 7.930 6.376 38.868", "O 4.044 0.023 37.779", "O 3.775 6.534 43.144", "O 2.827 5.510 51.426", "O 2.232 1.192 47.402", "O 4.482 3.691 50.098", "O 4.445 5.407 38.508", "O 6.523 5.891 43.533", "O 0.478 4.294 46.552", "O 6.700 2.394 40.900", "O 3.469 2.679 38.524", "O 1.435 2.569 40.591", "O 7.966 1.238 38.552", "O 2.489 6.723 40.036", "O 4.019 1.459 41.088", "O 5.752 2.023 51.978"], "doped": ["Ge 3.620 1.740 37.031", "Ge 4.054 6.442 37.116", "Ge 8.259 2.208 37.035", "Ge 0.038 5.570 37.344", "Ge 5.958 2.033 35.960", "Ge 6.104 6.058 35.903", "C 1.937 1.952 35.854", "Ge 1.986 5.991 35.952", "Ge 5.977 4.020 34.537", "Ge 6.058 0.049 34.519", "Ge 1.924 8.237 34.687", "Ge 1.998 3.737 34.707", "Ge 3.946 3.946 33.188", "Ge 3.953 8.056 33.239", "Ge 8.051 0.076 33.134", "Ge 0.018 3.951 33.217", "Ge 4.002 1.978 31.740", "Ge 3.924 6.016 31.841", "Ge -0.009 2.033 31.695", "Ge 8.061 6.007 31.833", "Ge 5.998 2.001 30.316", "Ge 5.993 6.009 30.451", "Ge 2.006 2.009 30.310", "Ge 1.983 6.018 30.343", "Ge 5.995 4.037 28.952", "Ge 6.003 7.988 28.958", "Ge 1.988 -0.009 28.917", "Ge 2.000 4.021 28.913", "Ge 4.007 4.028 27.503", "Ge 4.006 -0.019 27.515", "Ge -0.026 -0.019 27.515", "Ge -0.025 4.021 27.520", "Ge 4.009 2.002 26.105", "Ge 4.003 6.021 26.074", "Ge -0.027 2.003 26.108", "Ge -0.017 6.014 26.083", "Ge 6.006 2.004 24.670", "Ge 6.009 6.018 24.658", "Ge 1.991 2.002 24.691", "Ge 1.991 6.017 24.664", "Ge 6.008 4.008 23.245", "Ge 6.010 8.028 23.244", "Ge 1.993 8.030 23.253", "Ge 1.994 4.004 23.255", "Ge 3.999 4.008 21.829", "Ge 4.000 8.027 21.829", "Ge -0.010 8.029 21.826", "Ge -0.010 4.008 21.828", "Ge 4.003 2.004 20.404", "Ge 4.001 6.018 20.410", "Ge -0.009 2.005 20.402", "Ge 8.019 6.018 20.409", "Ge 6.011 2.005 18.983", "Ge 6.011 6.018 18.989", "Ge 1.998 2.005 18.982", "Ge 1.997 6.018 18.985", "Ge 6.012 4.013 17.564", "Ge 6.013 8.024 17.565", "Ge 1.999 8.025 17.562", "Ge 1.999 4.013 17.562", "Ge 4.007 4.013 16.142", "Ge 4.007 8.025 16.142", "Ge -0.007 8.025 16.142", "Ge -0.007 4.013 16.142", "Ge 4.009 2.006 14.721", "Ge 4.008 6.019 14.720", "Ge -0.006 2.006 14.722", "Ge -0.005 6.019 14.720", "Ge 6.016 2.006 13.300", "Ge 6.016 6.020 13.300", "Ge 2.002 2.006 13.301", "Ge 2.002 6.020 13.300", "Ge 6.018 4.013 11.880", "Ge 6.018 8.027 11.880", "Ge 2.004 8.027 11.880", "Ge 2.004 4.013 11.881", "Ge 4.011 4.013 10.463", "Ge 4.011 8.027 10.463", "Ge -0.002 8.027 10.462", "Ge -0.002 4.013 10.463", "Ge 4.014 2.007 9.051", "Ge 4.014 6.020 9.051", "Ge 0.000 2.007 9.051", "Ge 0.000 6.020 9.051", "Ge 6.020 2.007 7.632", "Ge 6.020 6.020 7.632", "Ge 2.007 2.007 7.632", "Ge 2.007 6.020 7.632", "H 6.020 0.818 6.669", "H 6.020 3.196 6.669", "H 6.020 7.209 6.669", "H 6.020 4.831 6.669", "H 2.007 3.196 6.669", "H 2.007 0.818 6.669", "H 2.007 4.831 6.669", "H 2.007 7.209 6.669", "Ge 7.598 3.244 45.436", "Ge 7.658 6.836 49.254", "Ge 2.939 5.966 44.544", "Ge 0.475 3.991 48.282", "Ge 5.418 6.866 42.630", "Ge 3.300 4.959 49.828", "Ge 0.126 1.527 40.202", "Ge 3.054 3.064 53.913", "Ge 3.084 2.694 40.163", "Ge 0.778 6.519 40.390", "Ge 4.563 3.127 44.661", "Ge 0.367 4.806 53.987", "Ge 4.251 2.298 51.118", "Ge 4.696 7.825 49.171", "Ge 3.589 0.546 46.426", "Ge 5.468 1.861 41.878", "Ge 6.067 2.461 53.647", "Ge 3.936 5.754 40.162", "Ge 0.513 1.108 47.327", "Ge 0.106 5.283 43.244", "Ge 1.564 6.676 51.795", "H 2.090 7.804 52.651", "H 7.842 5.519 55.205", "H 6.179 1.213 54.505", "H 2.640 1.928 54.836", "O 0.191 -0.004 41.049", "O 2.084 4.485 54.239", "O 0.236 3.839 37.709", "O 5.900 0.493 42.859", "O 3.893 6.302 48.895", "O 3.809 0.844 50.253", "O 2.094 4.184 48.853", "O 4.747 3.518 54.183", "O 7.965 1.558 45.733", "O 0.982 7.271 50.255", "O 1.256 6.211 44.168", "O 2.914 2.523 52.240", "O 0.081 3.627 43.812", "O 3.275 4.283 44.872", "O 0.474 5.253 41.545", "O 4.907 0.524 47.587", "O 5.891 3.533 45.717", "O 7.617 3.261 53.725", "O 7.964 7.536 47.681", "O 6.227 7.533 49.950", "O 5.147 3.150 43.011", "O 3.320 6.924 45.938", "O 0.230 5.807 52.554", "O 3.619 4.198 40.866", "O 7.437 5.107 49.101", "O 5.319 6.503 40.923", "O 8.001 2.317 48.502", "O 3.921 1.541 45.036", "O 7.871 6.232 38.952", "O 3.776 0.094 37.666", "O 3.786 6.545 43.137", "O 2.820 5.505 51.417", "O 2.254 1.166 47.357", "O 4.485 3.699 50.097", "O 4.468 5.486 38.531", "O 6.539 5.925 43.564", "O 0.448 4.277 46.550", "O 6.699 2.341 40.725", "O 3.206 2.743 38.422", "O 1.441 2.544 40.690", "O 8.299 1.175 38.481", "O 2.480 6.719 40.061", "O 4.057 1.457 40.919", "O 5.751 2.026 51.977"]}, "run_times": ["r²SCAN relaxation in our DFT code, 34 runs (165 to 166 atoms): 289 to 1,203 s each on 16 vCPUs (AMD EPYC).", "search of the dopant's sites with the learned potential PET-MAD (165 atoms): 556 s on 16 vCPUs (Intel Xeon).", "r²SCAN single point in our DFT code, 19 runs (2 to 165 atoms): 6 to 700 s each on 16 vCPUs (AMD EPYC).", "HSE06 single point in our DFT code, 8 runs (165 atoms): 146 to 214 s each on 32 vCPUs (AMD EPYC).", "r²SCAN relaxation in our DFT code, 4 runs (330 atoms): 408 to 908 s each on 32 vCPUs (AMD EPYC).", "r²SCAN single point in our DFT code, 4 runs (330 atoms): 326 to 781 s each on 32 vCPUs (AMD EPYC).", "r²SCAN band edges of a bulk crystal in our DFT code, 2 runs (2 atoms): 4 to 6 s each on 16 vCPUs (AMD EPYC).", "HSE06 band edges of a bulk crystal in our DFT code (2 atoms): 6 s on 16 vCPUs (AMD EPYC)."]}